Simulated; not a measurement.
{"formula": "Mg2Pd3Au4", "space_group": "C2/m", "property": "electric field gradients and quadrupole couplings", "method": {"name": "r²SCAN", "program": "our DFT code", "known_error": "These runs use's own PAW data, which differ from the ground state's."}, "notes": ["The gradients are for atoms at rest. Vzz is the tensor's principal value of largest size. A coupling is the size of eQVzz/h, for the isotope's tabulated quadrupole moment Q (Stone, IAEA, INDC(NDS)-0833, 2021). A site's number counts its element's sites in the structure's order.", "Spin–orbit coupling is left out, which can move the gradients at and beside Au. In our tests it moved some heavy elements' by next to nothing, and Bi's in Bi₂Se₃ by over half."], "caution": "Some of these results are doubtful; see the notes after them.", "structure": {"cell": {"a": 9, "b": 4.056, "c": 8.503, "beta": 108.48}, "sites": [["Mg", "4i", 0.3304, 0, 0.7712], ["Pd", "2a", 0, 0, 0], ["Pd", "4i", 0.3336, 0, 0.4444], ["Au", "4i", 0.0036, 0, 0.3345], ["Au", "4i", 0.3347, 0, 0.1091]], "relaxed_in": "r²SCAN", "starting_structure": "a calculated one from the Alexandria database"}, "values": {"sites": {"Mg": {"Vzz_1e21_V_per_m2": 0.17, "asymmetry": 0.27, "isotope": "25Mg", "quadrupole_coupling_size_MHz": 0.826, "highest_NQR_line_MHz": 0.244}, "Pd1": {"Vzz_1e21_V_per_m2": -5.8, "asymmetry": 0.03, "isotope": "105Pd", "quadrupole_coupling_size_MHz": 92.6, "highest_NQR_line_MHz": 27.8}, "Pd2": {"Vzz_1e21_V_per_m2": 3.02, "asymmetry": 0.6, "isotope": "105Pd", "quadrupole_coupling_size_MHz": 48.2, "highest_NQR_line_MHz": 13.6}, "Au1": {"Vzz_1e21_V_per_m2": -6.11, "asymmetry": 0.45, "Vzz_axis": "at 64° to its shortest bond (to Pd)", "isotope": "197Au", "quadrupole_coupling_size_MHz": 80.8, "highest_NQR_line_MHz": 41.8}, "Au2": {"Vzz_1e21_V_per_m2": 6.52, "asymmetry": 0.39, "Vzz_axis": "at 46° to its shortest bond (to Pd)", "isotope": "197Au", "quadrupole_coupling_size_MHz": 86.3, "highest_NQR_line_MHz": 44.2}}}, "ground_state": {"method": "r²SCAN", "program": "our DFT code", "energy_above_hull_meV_per_atom": 45, "magnetic_order": "none"}, "notes_on_the_results": {"notes": ["By Löwdin's projections in our DFT code, Au1's d orbitals hold 9.77 electrons, and dxy + dx²−y² − (dxz + dyz)/2 − dz² is +0.01, with z along the axis of Vzz; Au2's d orbitals hold 9.79 electrons, and dxy + dx²−y² − (dxz + dyz)/2 − dz² is −0.01, with z along the axis of Vzz. These counts move charge from anions to cations, so they compare only between sites with like neighbours, and to about 0.03 electron. A positive imbalance makes Vzz more positive, but uneven p orbitals, which aren't counted, often outweigh it.", "The gradient at Pd1 and Pd2 is what is left of large parts that cancel. In our repeats of gradients over 0.3 × 10²¹ V/m² that passed our other checks, our DFT code's and VASP's sizes differed by over a quarter at 3 of 36 sites of Pd.", "The gradient at Au1 and Au2 is less sure than the known error says. Those of linear gold(I) were 11 to 38% too small, and those of square-planar gold(III) up to 1.9 mm/s off, most of all where the measured one is near zero.", "At Mg, Pd1 and Pd2, a coarser mesh of k-points may change the gradient by up to a quarter, or by 0.04 × 10²¹ V/m² where it is small."]}, "run_times": {"this_property": ["Our DFT code, r²SCAN single point with electric field gradients (9 atoms, 2,800 k-points): 74 s on 16 vCPUs (Intel Xeon).", "Our DFT code, r²SCAN single point with electric field gradients on a coarser k-mesh as a check (9 atoms, 1,512 k-points): 48 s on 16 vCPUs (Intel Xeon).", "Our DFT code, r²SCAN single point (9 atoms, 675 k-points): 16 s on 16 vCPUs (AMD EPYC).", "Together these used 37 vCPU-minutes."]}}